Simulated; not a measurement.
{"formula": "KNaC2", "space_group": "Pnma", "property": "infrared spectrum", "method": {"name": "r²SCAN, from the harmonic vibrations at Γ and the Born charges", "program": "dft", "known_error": "In our tests of r²SCAN on 200 measured infrared and Raman lines of 41 crystals, half of the frequencies were within 1.6% and nine in ten within 7%, soft ones worst, but no intensity was compared with a measurement."}, "notes": ["By symmetry, the optical modes are 7Ag + 5B1g + 7B2g + 5B3g, seen in Raman spectra alone; 6B1u + 4B2u + 6B3u, seen in infrared spectra alone; and 5Au, seen in neither.", "Only a few kinds of bond are examined in naming a mode's motion, so it may also stretch others.", "The lines are at their harmonic, transverse frequencies. Stability away from Γ wasn't calculated. Intensities are areas, averaged over directions and for a mole of the formula as it's written. A relative one has the largest as 100, and is null where symmetry forbids the line. Brackets give the direction of the field that is absorbed. Only the main shares of the kinetic energy are given.", "The remaining notes are on the crystal's structure and ground state.", "The gap in r²SCAN is typically 20 to 30% too narrow, by our tests."], "values": {"infrared_active_lines": 16, "strongest_line_cm-1": 227, "its_intensity_km_per_mol": 230, "total_intensity_km_per_mol": 737, "highest_polar_longitudinal_frequency_cm-1": 1891, "lines": [{"frequency_cm-1": 82, "symmetry": "Ag", "relative_intensity": null, "raman_active": true, "kinetic_energy": "K 66%, C 20%"}, {"frequency_cm-1": 85, "symmetry": "Au", "relative_intensity": null, "raman_active": false, "kinetic_energy": "K 74%, Na 15%"}, {"frequency_cm-1": 91, "symmetry": "B1g", "relative_intensity": null, "raman_active": true, "kinetic_energy": "K 73%, Na 16%"}, {"frequency_cm-1": 96, "symmetry": "B3u (∥ a)", "relative_intensity": 0, "raman_active": false, "kinetic_energy": "K 92%"}, {"frequency_cm-1": 102, "symmetry": "B3g", "relative_intensity": null, "raman_active": true, "kinetic_energy": "K 69%, Na 18%"}, {"frequency_cm-1": 104, "symmetry": "Ag", "relative_intensity": null, "raman_active": true, "kinetic_energy": "K 95%"}, {"frequency_cm-1": 116, "symmetry": "B2g", "relative_intensity": null, "raman_active": true, "kinetic_energy": "K 79%, Na 20%"}, {"frequency_cm-1": 119, "symmetry": "B1u (∥ c)", "relative_intensity": 0, "raman_active": false, "kinetic_energy": "K 45%, Na 42%"}, {"frequency_cm-1": 123, "symmetry": "Au", "relative_intensity": null, "raman_active": false, "kinetic_energy": "Na 41%, C 39%, K 20%"}, {"frequency_cm-1": 136, "symmetry": "B2g", "relative_intensity": null, "raman_active": true, "kinetic_energy": "K 98%"}, {"frequency_cm-1": 137, "symmetry": "B3g", "relative_intensity": null, "raman_active": true, "kinetic_energy": "C 43%, K 29%, Na 28%"}, {"frequency_cm-1": 139, "symmetry": "B3u (∥ a)", "relative_intensity": 8, "raman_active": false, "kinetic_energy": "K 54%, Na 35%"}, {"frequency_cm-1": 143, "symmetry": "Ag", "relative_intensity": null, "raman_active": true, "kinetic_energy": "Na 68%, C 20%"}, {"frequency_cm-1": 146, "symmetry": "B2u (∥ b)", "relative_intensity": 17, "raman_active": false, "kinetic_energy": "K 53%, Na 26%, C 21%"}, {"frequency_cm-1": 147, "symmetry": "B1u (∥ c)", "relative_intensity": 23, "raman_active": false, "kinetic_energy": "K 53%, C 26%, Na 21%"}, {"frequency_cm-1": 149, "symmetry": "B1g", "relative_intensity": null, "raman_active": true, "kinetic_energy": "C 59%, Na 36%", "motion": "shifts C₂ groups"}, {"frequency_cm-1": 162, "symmetry": "Au", "relative_intensity": null, "raman_active": false, "kinetic_energy": "C 100%", "motion": "turns C₂ groups"}, {"frequency_cm-1": 170, "symmetry": "B1g", "relative_intensity": null, "raman_active": true, "kinetic_energy": "C 85%", "motion": "turns C₂ groups"}, {"frequency_cm-1": 171, "symmetry": "Ag", "relative_intensity": null, "raman_active": true, "kinetic_energy": "Na 65%, K 22%"}, {"frequency_cm-1": 171, "symmetry": "B2g", "relative_intensity": null, "raman_active": true, "kinetic_energy": "Na 96%"}, {"frequency_cm-1": 185, "symmetry": "B1u (∥ c)", "relative_intensity": 0, "raman_active": false, "kinetic_energy": "K 54%, Na 28%, C 17%"}, {"frequency_cm-1": 188, "symmetry": "B2u (∥ b)", "relative_intensity": 13, "raman_active": false, "kinetic_energy": "C 96%", "motion": "turns C₂ groups"}, {"frequency_cm-1": 195, "symmetry": "B3u (∥ a)", "relative_intensity": 2, "raman_active": false, "kinetic_energy": "Na 90%"}, {"frequency_cm-1": 196, "symmetry": "Au", "relative_intensity": null, "raman_active": false, "kinetic_energy": "C 95%", "motion": "turns C₂ groups"}, {"frequency_cm-1": 199, "symmetry": "B2g", "relative_intensity": null, "raman_active": true, "kinetic_energy": "Na 68%, C 19%"}, {"frequency_cm-1": 203, "symmetry": "B3g", "relative_intensity": null, "raman_active": true, "kinetic_energy": "C 71%, Na 28%"}, {"frequency_cm-1": 211, "symmetry": "B2u (∥ b)", "relative_intensity": 35, "raman_active": false, "kinetic_energy": "C 82%, Na 18%", "motion": "turns C₂ groups"}, {"frequency_cm-1": 213, "symmetry": "Ag", "relative_intensity": null, "raman_active": true, "kinetic_energy": "C 68%, Na 27%", "motion": "shifts C₂ groups"}, {"frequency_cm-1": 218, "symmetry": "B1g", "relative_intensity": null, "raman_active": true, "kinetic_energy": "C 56%, Na 37%"}, {"frequency_cm-1": 220, "symmetry": "B3g", "relative_intensity": null, "raman_active": true, "kinetic_energy": "C 80%, Na 20%", "motion": "turns C₂ groups"}, {"frequency_cm-1": 220, "symmetry": "Au", "relative_intensity": null, "raman_active": false, "kinetic_energy": "C 56%, Na 43%"}, {"frequency_cm-1": 227, "symmetry": "B3u (∥ a)", "relative_intensity": 100, "raman_active": false, "kinetic_energy": "C 60%, Na 36%", "motion": "shifts C₂ groups"}, {"frequency_cm-1": 229, "symmetry": "B2u (∥ b)", "relative_intensity": 38, "raman_active": false, "kinetic_energy": "C 73%, Na 27%"}, {"frequency_cm-1": 233, "symmetry": "B1u (∥ c)", "relative_intensity": 48, "raman_active": false, "kinetic_energy": "C 62%, Na 36%", "motion": "shifts C₂ groups"}, {"frequency_cm-1": 234, "symmetry": "B1u (∥ c)", "relative_intensity": 37, "raman_active": false, "kinetic_energy": "C 53%, Na 45%"}, {"frequency_cm-1": 244, "symmetry": "B1g", "relative_intensity": null, "raman_active": true, "kinetic_energy": "C 90%", "motion": "turns C₂ groups"}, {"frequency_cm-1": 254, "symmetry": "B3g", "relative_intensity": null, "raman_active": true, "kinetic_energy": "C 93%", "motion": "turns C₂ groups"}, {"frequency_cm-1": 255, "symmetry": "Ag", "relative_intensity": null, "raman_active": true, "kinetic_energy": "C 78%, Na 21%", "motion": "shifts C₂ groups"}, {"frequency_cm-1": 256, "symmetry": "B2g", "relative_intensity": null, "raman_active": true, "kinetic_energy": "C 85%", "motion": "shifts C₂ groups"}, {"frequency_cm-1": 280, "symmetry": "B3u (∥ a)", "relative_intensity": 0, "raman_active": false, "kinetic_energy": "C 92%", "motion": "shifts C₂ groups"}, {"frequency_cm-1": 294, "symmetry": "B2g", "relative_intensity": null, "raman_active": true, "kinetic_energy": "C 94%", "motion": "shifts C₂ groups"}, {"frequency_cm-1": 1890, "symmetry": "Ag", "relative_intensity": null, "raman_active": true, "kinetic_energy": "C 100%", "motion": "stretches C–C"}, {"frequency_cm-1": 1890, "symmetry": "B2g", "relative_intensity": null, "raman_active": true, "kinetic_energy": "C 100%", "motion": "stretches C–C"}, {"frequency_cm-1": 1890, "symmetry": "B1u (∥ c)", "relative_intensity": 0, "raman_active": false, "kinetic_energy": "C 100%", "motion": "stretches C–C"}, {"frequency_cm-1": 1891, "symmetry": "B3u (∥ a)", "relative_intensity": 0, "raman_active": false, "kinetic_energy": "C 100%", "motion": "stretches C–C"}]}, "structure": {"cell": {"a": 7.358, "b": 5.472, "c": 7.597}, "sites": [["K", "4c", 0.0033, 0.25, 0.1918], ["Na", "4c", 0.1406, 0.25, 0.5987], ["C", "8d", 0.2155, 0.6352, 0.4112]], "relaxed_in": "r²SCAN", "starting_structure": "a calculated one from the Materials Cloud three-dimensional crystals database, as copied in the data set Massive Atomic Diversity"}, "ground_state": {"method": "r²SCAN", "program": "dft", "energy_above_hull_meV_per_atom": 133, "magnetic_order": "none"}, "notes_on_the_results": {"notes": ["The Born charges, as means over directions and each element's atoms, are 1.08 for K, 0.99 for Na and −1.04 for C."]}, "run_times": {"this_property": ["r²SCAN DFPT Γ-point phonons, permittivity and Born charges with their ground state (16 atoms, 45 k-points, further k-points of its own for the field's response): 34 s on 16 vCPUs (Intel Xeon)."]}}